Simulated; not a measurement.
{"material": "amorphous Si₈₃Li₁₇ oxide", "nominal_atomic_percent": {"Li": 6.19, "O": 63.57, "Si": 30.24}, "how_its_cells_were_made": "The learned potential PET-MAD-S 1.6 cooled 6 melts of about 99 atoms (starting temperature 4400 to 4500 K) at 120 K/ps, with its pressure corrected to DFT's, to 45% of their starting temperature, and then to 300 K in a few ps. VASP, in r²SCAN+rVV10 without spin, then relaxed each glass's atoms and volume at 0 K. Springs kept the hot anions from pairing. So fast a quench leaves more disorder than a real glass has, and the composition may really crystallise or unmix.", "cell": "Number 4 of 6. One cell's values scatter about the glass's.", "atoms_in_the_cell": {"Li": 6, "O": 63, "Si": 30}, "structure": {"method": "A learned potential's quench, last relaxed in r²SCAN+rVV10 by our DFT code.", "cubic_cell_side_angstrom": 11.132, "positions_angstrom": {"Li": [[0.33, 1.1, 8.16], [7.44, 2.1, 8.49], [6.35, 4.77, 3.72], [5.92, 2.83, 10.48], [5.24, 6.11, 6.21], [9.23, 2.88, 6.65]], "O": [[0.21, 2.23, 9.69], [6.12, 9.38, 7.61], [0.75, 4.08, 8.35], [1.16, 10.68, 2.86], [9.09, 9.09, 3.61], [4.87, 0.84, 0.71], [9.74, 2.38, 4.27], [2.7, 7.24, 4.82], [0.25, 8.03, 4.29], [1.67, 8.49, 6.97], [5.54, 4.52, 2.15], [10.13, 6.98, 2.25], [2.54, 5.57, 9.57], [9.94, 3.78, 10.94], [5.56, 1.02, 5.04], [10.28, 8.67, 9.93], [4.81, 9.67, 5.42], [9.12, 10.86, 10.86], [5.35, 3.43, 6.06], [7.21, 0.07, 1.38], [7.6, 2.01, 6.52], [1.18, 5.85, 3.16], [2.2, 5.86, 6.98], [5.67, 7.36, 9.68], [7.14, 2.82, 4.02], [10.38, 11.02, 4.93], [0.69, 9.6, 0.54], [8.1, 10.03, 5.91], [1.09, 1.73, 4.34], [8.12, 0.39, 3.74], [5.27, 10.5, 2.95], [0.24, 2.05, 1.15], [7.56, 1.89, 10.48], [10.83, 1.86, 6.64], [3.49, 5.77, 0.89], [7.48, 5.54, 9.13], [2.34, 1.14, 10.81], [8.65, 5.19, 6.75], [1.93, 8.38, 9.61], [5.53, 9.42, 0.44], [8.84, 2.09, 1.77], [0.84, 5.88, 0.58], [7.79, 8.48, 10.8], [7.96, 7.64, 6.9], [5.96, 6.92, 1.05], [5.66, 2.74, 8.65], [3.57, 9.97, 7.91], [2.08, 8.2, 2.41], [3.26, 3.63, 7.78], [8.44, 9.76, 8.53], [5.45, 4.87, 10.61], [10.1, 5.48, 9.15], [2.79, 1.53, 2.25], [9.16, 3.39, 8.48], [0.95, 10.38, 8.87], [3.18, 0.16, 4.42], [3.09, 10.26, 1.17], [4.16, 7.65, 6.88], [10.38, 4.33, 2.24], [5.2, 5.28, 7.95], [2.01, 3.65, 0.06], [9.18, 6.69, 4.7], [6.67, 6.02, 5.14]], "Si": [[8.41, 1.95, 3.49], [5.12, 5.48, 1.01], [8.94, 10.39, 4.58], [3.28, 0.72, 0.93], [6.24, 8.05, 11.07], [6.44, 2.3, 5.51], [2.61, 7.28, 6.42], [10.14, 3.1, 1.23], [5.68, 10.71, 1.4], [4.75, 10.93, 4.42], [1.73, 9.63, 1.77], [4.68, 9.22, 6.96], [2.12, 9.35, 8.28], [5.91, 5.77, 9.33], [9.9, 7.7, 3.71], [1.2, 2.27, 10.96], [10.83, 1.46, 5.13], [2.17, 4.76, 8.19], [7.69, 9.2, 7.21], [10.56, 3.79, 9.34], [8.04, 6.4, 5.82], [4.89, 3.64, 7.64], [8.78, 5.03, 8.36], [2.25, 5.26, 0.01], [2.03, 0.78, 3.48], [8.86, 9.44, 10.06], [0.04, 5.74, 1.99], [8.14, 0.88, 0.36], [0.62, 9.24, 10.12], [1.58, 7.33, 3.67]]}}, "density": {"method": "The volume that VASP's r²SCAN+rVV10 gave after the learned potential's quench.", "known_error": "It was 4% from the measured density (root mean square) in 45 oxide glasses and dense films.", "g_per_cm3": 2.28}, "thermal_conductivity": {"method": "Calculated by the harmonic theory of Allen and Feldman, in r²SCAN+rVV10 without spin, by our plane-wave PAW DFT code. That relaxed the cell's atoms again at its volume, to 0.003 eV/Å, and found its force constants by perturbation theory, at 500 eV and Γ. They were interpolated to 4×4×4 wavevectors, with the long-ranged forces of the Born charges. A mode's diffusivity sums its couplings to the others by the heat flux, and we gave that sum's delta function a Gaussian's standard deviation of 1.5 meV, which is four spacings of the lower half of the modes. The modes have Bose–Einstein statistics, and the structure is frozen at every temperature. Anharmonicity, the long free paths of sound waves, any electrons' heat and a film's interfaces are left out.", "known_error": "It usually reads low, and it failed its check on films. For about 55 bulk oxide glasses at room temperature, it gave a median 0.8 of the measured value, and 0.65 to 1.1 for eight in ten. About a quarter of those were measured as diffusivities, which we multiplied by our own heat capacities. For 19 oxide and nitride films the median was 0.8 too, but that range was 0.5 to 1.6, and it predicted the changes between one laboratory's films no better than assuming none. In–Zn and In–Ga–Zn oxides read 0.45 to 0.75, and no oxide of Hf or Zr could be checked. Other temperatures are nearly unchecked, and the cold values can be much lower still, as Si₃N₄'s was at 100 K.", "at_300_k_w_per_m_k": 0.886, "along_x_y_and_z_at_300_k_w_per_m_k": [0.948, 0.714, 0.996], "by_temperature_w_per_m_k": {"100 K": 0.426, "150 K": 0.601, "200 K": 0.725, "250 K": 0.817, "300 K": 0.886, "400 K": 0.981, "500 K": 1.04, "600 K": 1.08}}, "dielectric_response": {"method": "Perturbation theory in r²SCAN+rVV10 by our DFT code, on a shifted 2×2×2 mesh, with the ions' part from the harmonic modes at Γ. One soft mode can dominate that part in a cell.", "known_error": "These weren't themselves checked against measurements. In 356 oxide cells both constants were a median 2% above those of a method in VASP, whose static constant erred by about 25% against measured oxides. That one was 1.6 to 1.8 times too high for five of nine films with much La or Zr, and only 0.4 to 0.6 of the four highest measured constants, those of Nb₂O₅, SrTa₂O₆, LaLuO₃ and a bismuth borate.", "electronic_dielectric_constant": 2.22, "static_dielectric_constant": 4.34, "mean_born_charges_e": {"Li": 1.05, "O": -1.59, "Si": 3.12}}, "run_times": ["r²SCAN+rVV10 relaxation, perturbation theory with a field and Allen–Feldman sums in our DFT code (99 atoms): 371 s on 16 vCPUs (AMD EPYC)."]}